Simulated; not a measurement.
{"material": "Im-3m W(100) on Fm-3m TaN(100)", "family": "joints between two conductors", "design": {"substrate": "TaN Fm-3m", "film": "W", "fit": 1}, "method": "One abrupt interface between two stoichiometric slabs in vacuum, at 0 K, with the film strained to the substrate. Each crystal was relaxed beforehand in r²SCAN+rVV10 in VASP. The learned potential PET-MAD ranked its faces and endings, and with D3 chose the arrangement, and but for a ferromagnet set the film's thinning and inner displacements and each slab's far face, which DFT holds as they are. r²SCAN+rVV10 in our DFT code (PAW, 480 eV, dipole correction) relaxed up to 6 Å on each side of the interface, and the same atoms of each slab alone, for up to three pairs of endings. The values are those of the pair with the highest work of separation less what its two cuts cost in the potential.", "check_against_measurements": {"summary": "The works were compared with published values for 30 pairs. The 6 pairs of solid elements, whose values rest on estimated surface energies, were 0.27 J/m² off (root mean square), but the 24 of a metal on a carbide, nitride or boride, mostly measured as liquid drops and then raised by 28% (the median by which the solid metals' calculated surface energies exceed their liquids' measured surface tensions), were 1.3 J/m² too high on average, and their differences hardly beat predicting none (1.15 against 1.26 J/m²). The work functions of 41 faces, nearly all of elements, were 0.31 eV off, and 0.11 eV too low on average. Works between other compounds, and the distance, are unchecked. About a fifth of the library was added after this comparison: most of its magnets, ordered alloys and semimetals, every crystal of over 24 atoms, and those with Pr, Nd or a noble gas.", "properties": {"work of separation": {"bar": "missed, with an error in a change of 1.18 J/m², against a bar of 0.45 and 1.44 for predicting no change", "least_change_taken_as_resolved": "1.45 J/m²"}, "contact potential": {"bar": "missed, with an error in a change of 0.41 eV, against a bar of 0.30 and 0.82 for predicting no change", "least_change_taken_as_resolved": "0.45 eV"}}}, "warnings": ["Nothing tests whether the two crystals would react, or whether this interface could be grown. Other faces, endings or oxygen contents can give very different values."], "substrate": {"formula": "TaN", "space_group": "Fm-3m", "lattice_lengths_A": [4.389, 4.389, 4.389], "face": "(100)", "cells_in_the_ending": 1, "outer_planes_before_relaxing": "TaN, TaN at 2.2 Å", "bare_work_function_eV": 3.12}, "film": {"formula": "W", "space_group": "Im-3m", "lattice_lengths_A": [3.159, 3.159, 3.159], "face": "(100)", "cells_in_the_ending": 1, "outer_planes_before_relaxing": "W, W at 1.6 Å", "bare_work_function_eV": 4.22}, "fit": "1 cell of W(100) on 1 of TaN(100), with [010] along [011], in 9.6 Å² and 20 atoms; the film is strained by −1.8% and −1.8% in the plane and +1.4% along its normal", "values": {"work_of_separation_J_per_m2": 6.41, "shortest_distance_across_A": 2.14, "contact_potential_eV": 1.1}, "standard_errors": {}, "definitions": {"work_of_separation_J_per_m2": "The energy to part the interface into two relaxed slabs, with the film still strained.", "shortest_distance_across_A": "The shortest distance between an atom of the substrate and one of the film.", "contact_potential_eV": "The film's work function less the substrate's, on the bare faces that join."}, "search": ["the learned potential PET-MAD, with D3's dispersion, relaxed 32 placings, and has a work of separation of 6.12 J/m² for this one", "TaN ends, before relaxing and in one cell of its face, in TaN, TaN at 2.2 Å"], "other_endings": [], "bonding": "shortest distance across 2.14 Å (W–N, the film's atom first); contacts within 1.17 times their covalent radii and 0.7 Å of both atoms' shortest: W–N 10.4 per nm² at 2.14 Å, W–Ta 20.8 per nm² at 2.84–3.40 Å", "structure": {"cell_A": [[3.103, 0.0, 0.0], [0.0, 3.103, 0.0], [0.0, 0.0, 38.4]], "symbols": "Ta N Ta N Ta N Ta N Ta N Ta N W W W W W W W W", "substrate_atoms": 12, "positions_from_the_learned_potential_A": [[1.27, 1.45, 7.41], [2.83, 3.0, 7.05], [2.87, 3.02, 9.33], [1.31, 1.48, 9.59], [1.26, 1.46, 11.8], [2.8, 3.01, 11.59], [2.84, 0.18, 13.9], [1.28, 1.75, 13.88], [1.27, 1.47, 15.98], [2.82, 3.02, 16.18], [2.83, 3.06, 18.5], [1.27, 1.5, 18.13], [2.83, 3.05, 31.35], [1.28, 1.5, 29.91], [2.83, 3.05, 28.25], [1.27, 1.5, 26.68], [2.82, 3.05, 25.07], [1.27, 1.5, 23.48], [2.82, 3.05, 21.88], [1.27, 1.5, 20.31]], "relaxed_positions_A": [[1.27, 1.45, 7.41], [2.83, 3.0, 7.05], [2.87, 3.02, 9.33], [1.31, 1.48, 9.59], [1.26, 1.46, 11.8], [2.8, 3.01, 11.59], [2.88, 0.19, 13.85], [1.33, 1.75, 13.86], [1.29, 1.5, 15.93], [2.85, 3.08, 16.13], [2.85, 3.12, 18.41], [1.3, 1.56, 18.09], [2.85, 3.09, 31.31], [1.3, 1.54, 29.87], [2.84, 3.09, 28.21], [1.29, 1.54, 26.64], [2.84, 3.09, 25.03], [1.29, 1.54, 23.44], [2.85, 3.1, 21.81], [1.3, 1.54, 20.24]], "largest_force_eV_per_A": 0.034}, "run_times": ["structure search with the learned potential PET-MAD and D3 (20 atoms): 60 s on 16 vCPUs (AMD EPYC).", "r²SCAN+rVV10 relaxation of a slab in our DFT code, 3 runs (8 to 20 atoms): 31 to 49 s each on 16 vCPUs (AMD EPYC).", "r²SCAN+rVV10 single point of a slab in our DFT code, 3 runs (8 to 20 atoms): 6 to 21 s each on 16 vCPUs (AMD EPYC, Intel Xeon)."]}